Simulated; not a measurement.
{"formula": "Ba5Bi3O", "space_group": "I4/mcm", "property": "surface energy and band edges", "of": {"face": "(1 0 1)", "termination": "half a plane of Ba, with Bi at 1.09 Å beneath it as cut", "pattern": "2 of 2 that end so"}, "method": {"name": "r²SCAN+rVV10 on a slab", "program": "dft"}, "notes": ["The cut leaves half of one plane on each side, and a face that ends in a whole plane can have very different values.", "The cut breaks 15.1 Ba–Bi (3.61 to 3.99 Å) bonds per nm², besides 9.3 Ba–Ba (4.03 to 4.31 Å) contacts, for the two new faces together.", "The slab is bare and stoichiometric. A learned potential (PET-OMat) chose its cut and starting positions, from which r²SCAN+rVV10 relaxed it, with its middle held.", "The values leave out spin–orbit coupling.", "The remaining notes are on the crystal's structure and ground state.", "The ground state's band edges weren't searched for again with spin–orbit coupling, so its gap with that may be too wide. The ground state's two gaps alone don't show whether spin–orbit coupling has inverted the bands.", "Without spin–orbit coupling, the gap in r²SCAN+rVV10 of a compound of Pb, Bi or Po can be far wider than the real one, as it is in PbTe and Bi₂Te₃.", "With spin–orbit coupling a gap in r²SCAN+rVV10 is usually too narrow, unless the bands are inverted, so it needn't be nearer the real one than the gap without.", "r²SCAN+rVV10 can choose the wrong magnetic order, or give one to a crystal that really has none."], "caution": "Some of these results are doubtful; see the notes after them.", "structure": {"cell": {"a": 9.3, "c": 15.952}, "sites": [["Ba", "4c", 0, 0, 0], ["Ba", "16l", 0.1508, 0.6508, 0.1538], ["Bi", "4a", 0, 0, 0.25], ["Bi", "8h", 0.3625, 0.8625, 0], ["O", "4b", 0, 0.5, 0.25]], "relaxed_in": "r²SCAN+rVV10", "starting_structure": "a calculated one from the Alexandria database", "slab": {"atoms": 108, "thickness_A": 24.1, "surface_cell": {"a": 10.34, "b": 16.73, "gamma": 96.8}}}, "values": {"surface_energy_J_per_m2": null, "ionisation_energy_eV": null, "electron_affinity_eV": null}, "ground_state": {"method": "r²SCAN+rVV10", "program": "dft", "energy_above_hull_meV_per_atom": 4, "magnetic_order": "antiferromagnetic"}, "notes_on_the_results": {"notes": ["More than 3.5 Å below the face, neighbouring atoms move 0.6 Å against each other as the slab relaxes, so it may no longer be a piece of this crystal. So its figures are unreliable, and none is given as a value."], "on_the_method": {"known_error": "None applies, since it gives no value."}}, "run_times": {"this_property": ["The learned potential PET-OMat, first guess at the structure, which DFT may not use (36 atoms): 8 s on 4 vCPUs (Intel Xeon).", "The learned potential PET-OMat, screening and relaxations of candidate slabs, 4 runs: from 65 s (at most 96 atoms, 1 face) to 6.5 min (at most 178 atoms, 7 faces) on 16 vCPUs, summing to 13 min.", "r²SCAN+rVV10 relaxation in a fixed cell, 4 runs (spin-polarised, cell with vacuum): from 3.1 min (108 atoms, 4 k-points, 6 steps) to 15 min (108 atoms, 9 k-points, 6 steps) on 32 vCPUs, summing to 34 min.", "r²SCAN+rVV10 relaxation in a fixed cell, 7 runs (spin-polarised, cell with vacuum): from 6.4 min (72 atoms, 6 k-points, 8 steps) to 18 min (72 atoms, 9 k-points, 7 steps) on 16 vCPUs, summing to 82 min.", "r²SCAN+rVV10 single point, 3 runs (spin-polarised): from 4 s (36 atoms, 30 k-points) to 7 s (108 atoms, 4 k-points, cell with vacuum) on one H100 GPU, summing to 17 s.", "r²SCAN+rVV10 single point (36 atoms, 32 k-points, spin-polarised): 2.5 min on 4 vCPUs (Intel Xeon 6975P-C).", "r²SCAN+rVV10 single point, 5 runs (spin-polarised, cell with vacuum): from 5.9 min (180 atoms, 4 k-points) to 58 min (108 atoms, 25 k-points) on 32 vCPUs (Intel Xeon), summing to 1.8 h.", "r²SCAN+rVV10 single point, 10 runs (spin-polarised): from 47 s (36 atoms, 45 k-points) to 16 min (108 atoms, 9 k-points, cell with vacuum) on 16 vCPUs, summing to 60 min.", "r²SCAN+rVV10 single point with band energies, 2 runs (spin-polarised, cell with vacuum): 19 min (180 atoms, 4 k-points, bands at 9 k-points) and 41 min (108 atoms, 25 k-points, bands at 12 k-points) on 32 vCPUs (Intel Xeon).", "r²SCAN+rVV10 single point with band energies, 4 runs (spin-polarised): from 22 s (36 atoms, 8 k-points, bands at 1 k-point) to 21 min (108 atoms, 6 k-points, bands at 14 k-points, cell with vacuum) on 16 vCPUs (Intel Xeon), summing to 41 min.", "HSE06 single point with band energies (36 atoms, 4 k-points, bands at 5 k-points, spin-polarised): 86 s on 32 vCPUs (Intel Xeon).", "HSE06 single point (72 atoms, 2 k-points, spin-polarised, cell with vacuum): 18 min on 16 vCPUs (Intel Xeon).", "HSE06 single point (72 atoms, 4 k-points, spin-polarised, cell with vacuum): 14 min on 32 vCPUs (Intel Xeon).", "Together these used 171 vCPU-hours and 17 s of an H100.", "These runs were for 6 cuts of its faces together."]}}